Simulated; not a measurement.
{"formula": "Cs3Bi2Br9", "space_group": "P-3m1", "property": "relaxed structure and ground state", "method": {"name": "r²SCAN", "program": "VASP 6.6.1", "in_general": "The crystal is relaxed with density functional theory in VASP, a plane-wave PAW code, using r²SCAN, a meta-GGA functional, with spin. DFT starts from a learned potential's guess (PET-MAD or PET-OMat) where that lies near the starting structure, and from the starting structure too where the guess goes far. A few collinear magnetic orders are tried wherever a moment survives, and the relaxation keeps the starting symmetry unless such an order lowers it. All this is at 0 K, for perfectly ordered crystals, without zero-point energy, spin–orbit coupling, a Hubbard U or long-range dispersion forces. VASP gives the energies, forces and stresses, and our own optimiser moves the atoms and the cell, with the stress corrected for the finite cutoff.", "caveats": ["Spin–orbit coupling, which is left out, may narrow this gap. In our tests on 266 insulators with bismuth, pooled over methods from PBE and r²SCAN to hybrids and G₀W₀, it took 0.45 eV off the gap in the median, and up to 1.7."]}, "structure": {"cell": {"a": 8.035, "c": 9.935}, "sites": [["Cs", "1a", 0, 0, 0], ["Cs", "2d", "1/3", "2/3", 0.337], ["Bi", "2d", "1/3", "2/3", 0.8102], ["Br", "3e", 0.5, 0, 0], ["Br", "6i", 0.1671, 0.8329, 0.6625]], "relaxed_in": "r²SCAN", "starting_structure": "a measured one from the Crystallography Open Database", "before_relaxation": {"space_group": "P-3m1", "cell": {"a": 7.972, "c": 9.867}, "sites": [["Cs", "1a", 0, 0, 0], ["Cs", "2d", "1/3", "2/3", 0.3331], ["Bi", "2d", "1/3", "2/3", 0.8082], ["Br", "3e", 0.5, 0, 0], ["Br", "6i", 0.1676, 0.8324, 0.6606]]}}, "values": {"volume_Å3_per_atom": 39.68, "density_g_per_cm3": 4.59, "formation_energy_eV_per_atom": -1.429, "cohesive_energy_eV_per_atom": 2.75, "band_gap_eV": 2.88, "least_direct_gap_eV": 2.88, "magnetic_order": "none"}, "measured": ["Measured at an unlisted temperature: a = 7.972 Å and c = 9.867 Å (Lazarini, Acta Crystallographica B 33, 2961, 1977; COD 2106376). The relaxed volume is 2.3% larger. In the measured cell, the relaxed fractional coordinates put every atom within 0.04 Å of its measured place."], "notes_on_the_results": {"notes": ["Relaxed Cs₃Bi₂Br₉: space group P-3m1, 14 atoms in the primitive cell, 39.68 Å³ per atom, 4.59 g/cm³", "Neighbours: Cs1 has 12 Br (6 at 4.02 and 6 at 4.08 Å) [CsBr₁₂ cuboctahedron]. Cs2 has 12 Br (3 at 3.98, 6 at 4.02 and 3 at 4.07 Å) [CsBr₁₂ cuboctahedron]. Bi has 6 Br (3 at 2.74 and 3 at 2.99 Å) [BiBr₆ octahedron, angles 84 to 94°]. Br1 has 2 Bi at 2.99 Å (180° apart) and 4 Cs (2 at 4.02 and 2 at 4.07 Å). Br2 has 1 Bi at 2.74 Å and 4 Cs (1 at 3.98, 2 at 4.02 and 1 at 4.08 Å).", "Formation energy: −1.429 eV per atom, from bcc Cs (space group Im-3m), rhombohedral Bi (space group R-3m) and solid Br₂ (space group Cmce).", "Magnetism: no moments survive from a start with parallel spins.", "Band gap (r²SCAN): 2.88 eV, direct, at Γ. The valence bands are as high at a point near k = (0.09, 0.07, 0), to within 0.01 eV. Spin–orbit coupling, which is left out, may narrow this gap. In our tests on 266 insulators with bismuth, pooled over methods from PBE and r²SCAN to hybrids and G₀W₀, it took 0.45 eV off the gap in the median, and up to 1.7. Here k is in the reciprocal axes of the conventional cell."]}, "run_times": {"this_calculation": ["VASP, r²SCAN single point (14 atoms, 18 k-points, spin-polarised, light settings): 7.2 min on 4 vCPUs (AMD EPYC).", "The learned potential PET-OMat, finite-difference Hessian to precondition DFT's relaxation, 2 runs (14 atoms): 9 to 11 s each on 4 vCPUs.", "VASP, r²SCAN relaxation, 2 runs (14 atoms, 3 steps): 4.0 min (18 k-points) and 4.0 min (36 k-points) on 16 vCPUs (AMD EPYC).", "VASP, r²SCAN single point with band energies (14 atoms, 18 k-points, bands at 97 k-points): 6.0 min on 16 vCPUs (Intel Xeon).", "Together these used 4.2 vCPU-hours."]}}